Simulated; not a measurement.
{"formula": "Ca2AuSn", "space_group": "P4/mmm", "property": "relaxed structure and formation energy", "method": {"name": "r²SCAN", "program": "dft", "known_error": "On alloys and other crystals with few anions or none in our tests, it missed measured formation enthalpies by 0.05 eV per atom and volumes by 1.5% on average. Its competing phases and elements may have used any of our builds. Put on one zero, their energies agreed within 0.13 meV per atom in nine of ten, but about one magnetic run in fifty ended in another state."}, "notes": ["A learned potential took the relaxation's first steps, and DFT finished it. No distortion of lower symmetry was looked for, except any that an order of spins or orbitals brings, so the crystal may be unstable against one.", "The values with spin–orbit coupling rest on a further run, with no atom moved. All the others leave it out.", "The hull is built from a list of measured and predicted phases of these elements, in the same method. Most of those were relaxed by a learned potential and then loosely by DFT, which in a few left the potential's cell as it was.", "In our tests the cohesive energies of 22 transition metals missed by 0.4 eV per atom on average, and a compound carries its elements' errors in proportion.", "The states at the Fermi level are averaged over about 0.1 eV.", "The formation energy is relative to fcc Ca, fcc Au and grey Sn.", "r²SCAN puts grey tin, the reference for Sn, about 0.1 eV per atom too far below white tin, the metal (against the real difference in Mehl et al., arXiv:2010.07168). So a metal's formation energy can be about 0.1 eV too high for each Sn atom, as our fit to measured intermetallics also finds, with a wide scatter. That changes its energy above the hull only where elemental Sn is a competing phase."], "values": {"formation_energy_eV_per_atom": -0.751, "energy_above_hull_meV_per_atom": 55, "cohesive_energy_eV_per_atom": 3.46, "band_gap_eV": 0.0, "states_at_fermi_level_per_eV_per_atom": 0.37, "unenhanced_sommerfeld_coefficient_mJ_per_K2_per_mol_of_atoms": 0.88, "density_g_per_cm3": 6.34, "volume_Å3_per_atom": 25.92, "magnetic_order": "none", "formation_energy_with_spin_orbit_eV_per_atom": -0.745, "band_gap_with_spin_orbit_eV": 0.0, "states_at_fermi_level_with_spin_orbit_per_eV_per_atom": 0.36, "dimensions_of_bonding": 3, "is_polar": false, "nearest_neighbours_Å": {"Ca–Au": 3.23, "Ca–Sn": 3.23}, "neighbours": {"Ca": "4 Au at 3.23 Å, 4 Sn at 3.23 Å and 6 Ca (2 at 3.57 and 4 at 3.81 Å)", "Au": "8 Ca at 3.23 Å and 2 Au at 3.57 Å", "Sn": "8 Ca at 3.23 Å and 2 Sn at 3.57 Å"}, "shortest_distances_of_other_pairs_Å": {"Au–Sn": 3.81}, "lowest_mixture_of_other_formulas": [{"formula": "Ca3Au3Sn", "space_group": "Pnma", "share_of_atoms": 0.583, "formation_energy_eV_per_atom": -0.839, "structure_is_by_analogy": true}, {"formula": "Ca2Sn", "space_group": "Pnma", "share_of_atoms": 0.25, "formation_energy_eV_per_atom": -0.766, "structure_is_from": "the Materials Project"}, {"formula": "CaSn", "space_group": "Cmcm", "share_of_atoms": 0.167, "formation_energy_eV_per_atom": -0.75, "structure_is_from": "the Materials Project"}], "energy_above_that_mixture_meV_per_atom": 55}, "structure": {"cell": {"a": 5.388, "c": 3.571}, "sites": [["Ca", "2e", 0, 0.5, 0.5], ["Au", "1a", 0, 0, 0], ["Sn", "1c", 0.5, 0.5, 0]], "relaxed_in": "r²SCAN", "before_relaxation": {"source": "a calculated one from the Alexandria database", "space_group": "P4/mmm", "cell": {"a": 5.383, "c": 3.635}, "sites": [["Ca", "2e", 0, 0.5, 0.5], ["Au", "1a", 0, 0, 0], ["Sn", "1c", 0.5, 0.5, 0]]}}, "notes_on_the_results": {"notes": ["Another structure of this formula, one from Alexandria in space group P4/mmm too but with its atoms arranged differently, lies 19 meV per atom below the crystal. That structure has a formation energy of −0.770 eV per atom and 25.6 Å³ per atom, and is listed with 4 atoms in its primitive cell. On its own mesh of k-points, that structure's gap is zero in r²SCAN.", "No lower state came from starting with parallel or opposed spins."]}, "run_times": {"relaxation_and_ground_state": ["The learned potential PET-MAD, first guess at the structure, which DFT may not use (4 atoms): 15 s on 4 vCPUs (AMD EPYC).", "r²SCAN single point, 10 runs: from 5 s (4 atoms, 320 k-points, light settings) to 22 s (8 atoms, 150 k-points, spin-polarised, light settings) on 4 vCPUs (Intel Xeon), summing to 2.1 min.", "r²SCAN relaxation (4 atoms, 350 k-points, 4 steps): 11 s on 4 vCPUs (Intel Xeon).", "r²SCAN relaxation (4 atoms, 1,944 k-points, 6 steps): 10 s on 16 vCPUs (AMD EPYC).", "r²SCAN single point with band energies (4 atoms, 400 k-points, bands at 213 k-points): 15 s on 4 vCPUs (Intel Xeon).", "r²SCAN single point with density of states (4 atoms, 1,458 k-points): 14 s on 4 vCPUs (AMD EPYC).", "r²SCAN+SOC single point with density of states (4 atoms, 1,458 k-points): 17 s on 16 vCPUs (AMD EPYC).", "Together these used 19 vCPU-minutes."]}}